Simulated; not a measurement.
{"material": "amorphous Ti₆₃Bi₁₅Si₁₃Nb₉ oxide", "family": "optical oxide films and glasses", "design": {"base": "Ti", "second": "Si", "second_percent": 13, "third": "Nb", "third_percent": 9, "fourth": "Bi", "fourth_percent": 15}, "nominal_atomic_percent": {"Bi": 5.05, "Nb": 3.03, "O": 66.33, "Si": 4.38, "Ti": 21.21}, "method": "One cell of this glass, which learned potentials quenched from the melt and DFT then relaxed. One cell's values scatter about the glass's. Springs kept the hot anions from pairing. So fast a quench leaves more disorder than a real glass has, and the composition may really crystallise or unmix. VASP then calculated the cells in r²SCAN+rVV10 at one k-point, without spin. A cell counts as relaxed if no force is over 0.15 eV/Å. A learned potential proposes how the ions follow a strain or a field, and directions in which it slides are pinned. That can leave one cell's modulus a fifth too high. The moduli are Voigt's averages, an upper bound. Neighbours are counted within 1.32 times the cation's usual distance to its three nearest anions, and their means are over the cations. The mean bond length averages each kind of bond's median. The formation energy is from the elements' crystals and molecules, whose runs had their own cutoff and k-meshes, with no correction. The electrons' responses are plain r²SCAN's. The spectrum is of independent electrons on a finer mesh, with the empty bands raised by HSE06's shift. Tauc's line is fitted where α is 30,000 to 200,000 per cm, and no gap is given where it ends well below the cells' lowest transitions. The index is at 633 nm, from ε∞ in a finite field, with that spectrum's dispersion.", "check_against_measurements": {"summary": "Against measurements on dense films and bulk glasses of oxides and oxynitrides, this method's mean error, and its root-mean-square error in a change, were: density 1% low and 5% (45 cases); Young's modulus 18% low and 21% (29 cases); index 1% high and 3% (34 cases); dielectric constant κ 3% low and 37% (76 cases); Tauc gap 13% low and 23% (31 cases, and 1 with no value). Over amorphous materials of all sorts, they were 1% high and 2% for 50 bond lengths, and 1% high and 13% for 53 coordination numbers. No formation energy or thermal conductivity was compared.", "properties": {"density": {"bar": "met", "least_change_taken_as_resolved": "12%"}, "Young's modulus": {"bar": "missed, with an error in a change of 21% (23% among films), against a bar of 11% and 64% for predicting no change", "least_change_taken_as_resolved": "26%"}, "refractive index": {"bar": "missed, with an error in a change of 4.1% among films, against a bar of 3.5% and 19% for predicting no change", "least_change_taken_as_resolved": "7%"}, "dielectric constant κ": {"bar": "missed, with an error in a change of 37% (45% among films), against a bar of 15% and 90% for predicting no change", "least_change_taken_as_resolved": "57%"}, "Tauc gap": {"bar": "missed, with an error in a change of 23%, against a bar of 9% and 39% for predicting no change", "least_change_taken_as_resolved": "26%"}, "mean bond length": {"bar": "missed, with an error in a change of 2.7% among films, against a bar of 2% and 22% for predicting no change", "least_change_taken_as_resolved": "4%"}, "mean coordination number": {"bar": "missed, with an error in a change of 13% (15% among films), against a bar of 10% and 69% for predicting no change", "least_change_taken_as_resolved": "17%"}}}, "atoms_in_the_cell": {"Bi": 5, "Nb": 3, "O": 65, "Si": 4, "Ti": 21}, "density_g_per_cm3": 4.533, "youngs_modulus_gpa": 89.22, "mean_coordination": 5.242, "mean_bond_length_angstrom": 1.967, "formation_energy_ev_per_atom": -2.959, "bulk_modulus_gpa": 78.953, "shear_modulus_gpa": 34.011, "failures": [], "structure_from_the_learned_potential": {"cubic_cell_side_angstrom": 10.822, "positions_angstrom": {"Bi": [[5.198, 8.161, 0.769], [7.605, 2.342, 9.152], [3.522, 10.501, 6.657], [5.002, 0.185, 2.963], [6.417, 8.47, 5.339]], "Nb": [[1.029, 8.089, 7.307], [6.316, 9.909, 8.566], [1.71, 6.524, 10.545]], "O": [[7.31, 0.604, 2.332], [2.042, 8.837, 5.998], [10.697, 7.373, 5.589], [8.766, 1.394, 0.094], [4.239, 7.158, 5.394], [3.999, 4.568, 2.229], [10.17, 5.961, 2.657], [5.675, 3.848, 5.386], [9.288, 5.898, 7.283], [10.389, 3.719, 8.377], [5.716, 3.495, 8.191], [0.196, 5.019, 10.678], [1.789, 9.162, 8.652], [8.309, 7.284, 5.197], [4.259, 10.189, 0.619], [7.299, 9.123, 10.035], [9.744, 8.578, 3.182], [3.979, 9.776, 4.647], [1.336, 10.334, 0.757], [6.501, 3.197, 2.775], [8.333, 4.859, 9.865], [9.087, 7.254, 9.195], [0.487, 1.834, 10.358], [2.875, 7.984, 0.011], [8.035, 2.742, 6.169], [6.589, 8.905, 2.49], [5.716, 10.246, 6.723], [4.318, 3.108, 10.394], [7.142, 8.368, 7.414], [0.1, 10.387, 4.597], [2.411, 3.086, 8.339], [8.626, 2.456, 3.754], [5.793, 1.204, 4.633], [1.664, 6.052, 1.633], [4.151, 7.914, 2.622], [4.507, 1.817, 1.585], [4.168, 5.012, 7.187], [2.193, 6.459, 4.141], [4.721, 9.254, 9.059], [0.417, 2.426, 5.425], [9.264, 3.606, 1.511], [10.788, 0.907, 7.832], [6.448, 6.513, 9.469], [3.034, 0.708, 9.666], [6.774, 2.736, 0.355], [1.595, 8.803, 3.006], [2.256, 1.006, 3.371], [6.141, 5.226, 0.82], [0.022, 7.76, 0.594], [1.18, 3.667, 2.757], [10.052, 9.954, 9.667], [10.433, 0.793, 2.185], [0.663, 6.72, 8.951], [9.691, 4.86, 4.979], [6.731, 5.664, 6.879], [5.934, 0.88, 9.41], [3.046, 1.594, 5.892], [2.823, 4.128, 4.766], [9.064, 9.767, 1.1], [8.122, 9.886, 4.677], [8.21, 0.181, 8.104], [10.128, 9.285, 7.099], [3.031, 5.425, 9.843], [1.894, 6.382, 6.92], [8.047, 7.005, 0.729]], "Si": [[5.692, 4.452, 6.862], [9.468, 6.272, 5.698], [7.291, 5.834, 10.713], [9.754, 10.513, 8.158]], "Ti": [[0.238, 7.518, 2.352], [9.761, 9.081, 5.022], [10.303, 0.446, 0.374], [10.021, 5.362, 9.09], [9.523, 3.06, 5.191], [5.339, 3.627, 1.399], [2.551, 9.848, 10.369], [6.809, 2.618, 4.633], [10.723, 4.556, 1.693], [2.047, 2.378, 4.693], [8.008, 2.282, 1.714], [0.734, 2.332, 8.692], [4.479, 1.205, 10.609], [3.157, 8.173, 4.032], [3.796, 4.017, 8.891], [8.108, 9.803, 2.677], [8.922, 8.403, 10.641], [3.098, 5.8, 5.785], [7.608, 6.756, 8.066], [2.479, 4.948, 3.028], [0.973, 10.653, 2.961]]}}, "structure_relaxed_by_dft": {"cubic_cell_side_angstrom": 10.844, "positions_angstrom": {"Bi": [[5.248, 8.199, 0.756], [7.639, 2.382, 9.18], [3.561, 10.442, 6.712], [5.039, 0.171, 2.942], [6.375, 8.473, 5.34]], "Nb": [[1.029, 8.049, 7.279], [6.373, 9.941, 8.557], [1.723, 6.568, 10.561]], "O": [[7.322, 0.597, 2.355], [2.053, 8.788, 5.97], [10.713, 7.367, 5.58], [8.852, 1.426, 0.179], [4.254, 7.141, 5.414], [3.91, 4.515, 2.152], [10.137, 6.165, 2.669], [5.702, 3.834, 5.398], [9.291, 5.903, 7.266], [10.388, 3.72, 8.429], [5.781, 3.514, 8.218], [0.144, 5.106, 10.724], [1.815, 9.154, 8.594], [8.358, 7.315, 5.158], [4.338, 10.217, 0.584], [7.295, 9.126, 10.042], [9.901, 8.801, 3.226], [4.038, 9.755, 4.665], [1.345, 10.314, 0.453], [6.494, 3.195, 2.776], [8.323, 4.85, 9.855], [9.089, 7.233, 9.216], [0.478, 1.844, 10.389], [2.918, 7.995, 10.809], [8.083, 2.771, 6.162], [6.626, 8.927, 2.486], [5.761, 10.24, 6.702], [4.353, 3.117, 10.402], [7.187, 8.379, 7.414], [0.018, 10.488, 4.89], [2.384, 3.117, 8.407], [8.672, 2.422, 3.736], [5.828, 1.199, 4.647], [1.657, 6.173, 1.652], [4.173, 7.92, 2.619], [4.52, 1.803, 1.574], [4.165, 4.968, 7.185], [2.216, 6.456, 4.134], [4.727, 9.325, 9.016], [0.437, 2.474, 5.546], [9.135, 3.767, 1.549], [10.822, 0.874, 7.875], [6.448, 6.523, 9.475], [3.12, 0.734, 9.612], [6.772, 2.693, 0.354], [1.645, 8.91, 3.06], [2.186, 1.011, 3.588], [6.142, 5.211, 0.806], [0.016, 7.832, 0.575], [1.035, 3.779, 2.679], [10.018, 9.951, 9.69], [10.524, 0.667, 2.218], [0.673, 6.727, 8.95], [9.701, 4.857, 4.931], [6.707, 5.708, 6.862], [5.987, 0.883, 9.396], [3.117, 1.608, 6.119], [2.812, 4.107, 4.733], [9.058, 9.767, 1.093], [8.09, 9.865, 4.701], [8.23, 0.161, 8.085], [10.131, 9.244, 7.147], [3.016, 5.421, 9.891], [1.878, 6.33, 6.897], [8.055, 7.002, 0.712]], "Si": [[5.71, 4.449, 6.875], [9.481, 6.258, 5.675], [7.287, 5.829, 10.719], [9.773, 10.508, 8.173]], "Ti": [[0.289, 7.626, 2.321], [9.702, 9.053, 5.1], [10.414, 0.382, 0.391], [10.036, 5.379, 9.104], [9.557, 3.046, 5.18], [5.334, 3.621, 1.39], [2.649, 9.859, 10.23], [6.833, 2.619, 4.609], [10.606, 4.702, 1.709], [2.108, 2.343, 4.899], [8.044, 2.283, 1.694], [0.714, 2.33, 8.724], [4.54, 1.208, 10.608], [3.193, 8.167, 4.04], [3.79, 4.029, 8.922], [8.141, 9.841, 2.686], [8.942, 8.412, 10.649], [3.103, 5.775, 5.766], [7.61, 6.76, 8.066], [2.42, 4.933, 2.997], [0.856, 10.639, 3.309]]}}, "run_times": ["melt and quench on the learned potential PET-MAD-S 1.6 (with VASP's single points, to correct its pressure), 6 runs (98 to 101 atoms): 4,680 to 7,587 s each on 4 vCPUs (AMD EPYC, Intel Xeon).", "r²SCAN+rVV10 relaxation in VASP, 6 runs (98 to 101 atoms): 660 to 5,845 s each on 16 vCPUs (AMD EPYC, Intel Xeon).", "r²SCAN response to a field in VASP, 4 runs (98 to 101 atoms): 1,046 to 4,255 s each on 16 vCPUs (AMD EPYC, Intel Xeon).", "r²SCAN response to a field in VASP (again, by damped steps, as the Born charges had missed their sum rule), 4 runs (98 to 101 atoms): 3,923 to 7,010 s each on 16 vCPUs (AMD EPYC).", "r²SCAN+rVV10 force constants in VASP, 4 runs (98 to 101 atoms): 786 to 2,524 s each on 16 vCPUs (AMD EPYC).", "r²SCAN+rVV10 elastic constants in VASP, 6 runs (98 to 101 atoms): 1,055 to 3,427 s each on 16 vCPUs (AMD EPYC, Intel Xeon).", "HSE06 levels in VASP, 4 runs (98 to 101 atoms): 260 to 464 s each on 16 vCPUs (AMD EPYC, Intel Xeon).", "r²SCAN optical spectrum in VASP, 4 runs (98 to 101 atoms): 492 to 916 s each on 16 vCPUs (AMD EPYC, Intel Xeon)."]}